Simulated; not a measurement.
{"what": "The passage of one W atom through monolayer h-BN with no defect.", "series": ["Metals through monolayer h-BN with no defect (the metal changes)", "W through monolayer h-BN with no defect, under biaxial tension (the strain changes)", "W through openings in monolayer h-BN (the opening changes)", "W through sheets with no defect (the sheet changes)"], "method": "Plane-wave PAW DFT in our DFT code, with a smooth cutoff about 510 eV, Gaussian smearing of 0.01 eV, a dipole correction and a search for lower electronic states at each minimum and top. Structures, and every value that names no other method, are from r²SCAN+rVV10 on Γ alone, at its own lattice constant. The values of HSE06+rVV10, rev-vdW-DF2, RPBE are single points at those structures, and not their own minima or saddles. HSE06's rVV10 has our DFT code's own fitted damping. RPBE has no dispersion. The periodic cell is neutral, with one guest, and the sheet free-standing, with no substrate, metal film or field. Energies are static, with no zero-point or thermal terms, and with collinear spin and no spin–orbit coupling.", "search": "The learned potential PET-MAD-S 1.6 proposed the structures: it dropped the atom on up to ten spots of each face (or of one, where they're alike) and put it at 16 random places in the sheet, all within 2.3 Å of the cell's middle, and relaxed 5 ways through, of which 2 had their minima relaxed in DFT. The minima and tops given here were then relaxed in r²SCAN+rVV10, with every atom free and the cell fixed, the tops by a climbing elastic band. The atom was also dropped on any of the usual sites that those lacked in r²SCAN+rVV10 itself. The path is the lowest over all those hops, which may be joined through copies by symmetry. Hops that looked far lower than the highest weren't climbed. No path was tried on which the atom stays behind in place of one of the sheet's, so a lower route may exist.", "lab_check": "The barriers are unchecked, as we found no measured one for a metal's passage through a known opening. Against related measurements, mostly on supported sheets or bulk crystals, r²SCAN+rVV10 missed two of our marks. Taking a top under the free atom's energy plus 0.3 eV as passable, it gave 4 of 5 reported outcomes (3 of them inferred with DFT's help), but not the only one that was blocked, Au at bilayer silica. For K on graphene it gave a binding 46% (0.46 eV) stronger, and a height just over 7% lower, than those on graphite, against marks of 25% and 7%. It met our marks on 6 bond lengths in graphene's holes (1.2% off on average; 4 are EXAFS fits of N-doped carbon powders) and on adatoms' sites and magnetism (5 of 6 right, but not Co's site).", "known_errors": "The search can miss a lower path or minimum. A second one, with other random starts and twice the effort, moved 5 of 58 random cases' barriers by over 0.1 eV: one down by 0.4 eV (53%), and four up by 8 to 14%. Another learned potential led DFT to a barrier over 0.1 eV lower in 2 of 27 (by 4 to 5%), and to such a deeper minimum in 1 of 28 (by 7% of its binding). Cells about twice as large moved 10 barriers by 0.05 eV on average (1.5% of their mean, but 45% of the smallest), and their binding energies by up to 7%, though the cases that depend most on the k-mesh weren't among them. In 4 cases VASP, on the same structures, differed by up to 0.02 eV in the barrier (at most 8%) and up to 0.13 eV in the binding energy (29% of that one).", "definitions": "A minimum counts if the guest has pulled none of the sheet's atoms from its place, or else only where no other was found. A landing is the lowest such one that an atom dropped from that side relaxed into, which can lie within the sheet, or at which the proposed paths stopped at over 0.5 Å from the middle on that side, if the way from there has the same top. A barrier is the path's top over that landing, so it leaves out the energy to get away again afterwards. The binding energy is the free atom's and the empty sheet's, less that of the deepest minimum that counts, which needn't lie on the path. A height is over the sheet's middle plane, as that lies about the atom. The solid metal is bcc W.", "empty_sheet": {"cell": "B36N36", "unstrained_lattice_constant_A": 2.499, "faces_are_alike": true, "widest_straight_channel_radius_to_the_nuclei_A": 1.44, "buckling_A": 0.01, "cell_moment_muB": {"r²SCAN+rVV10": 0.0, "HSE06+rVV10": 0.0, "rev-vdW-DF2": 0.0, "RPBE": 0.0}, "highest_filled_and_lowest_empty_level_from_the_upper_vacuum_eV": {"r²SCAN+rVV10": [-6.04, -0.84], "HSE06+rVV10": [-6.58, -1.03]}}, "free_atom_moment_muB": {"r²SCAN+rVV10": 6.0, "HSE06+rVV10": 6.0, "rev-vdW-DF2": 6.0, "RPBE": 6.0}, "outcome": "In r²SCAN+rVV10 the cell's moment is 6 μB at the upper landing and 0 at the top, so the barrier assumes that the spin changes freely on the way.", "energies": {"barrier_from_above_eV": {"r²SCAN+rVV10": 4.38, "HSE06+rVV10": 4.7, "rev-vdW-DF2": 3.53, "RPBE": 3.78}, "binding_energy_eV": {"r²SCAN+rVV10": 0.34, "HSE06+rVV10": 0.32, "rev-vdW-DF2": 0.35, "RPBE": -0.12}, "top_over_the_free_atom_eV": {"r²SCAN+rVV10": 4.04, "HSE06+rVV10": 4.38, "rev-vdW-DF2": 3.18, "RPBE": 3.89}, "deepest_minimum_over_the_solid_metal_eV": {"r²SCAN+rVV10": 8.02}, "top_over_the_solid_metal_eV": {"r²SCAN+rVV10": 12.4}}, "agreement": {"barrier_from_above": "The 4 functionals span 1.17 eV (27% of r²SCAN+rVV10's value), and agree on the sign.", "binding_energy": "The 4 functionals span 0.47 eV (138% of r²SCAN+rVV10's value), and differ in sign.", "top_over_the_free_atom": "The 4 functionals span 1.20 eV (30% of r²SCAN+rVV10's value), and agree on the sign."}, "rates": {"about": "log₁₀ of the passages a second of an atom at the upper landing, by Arrhenius's law with an assumed, and not calculated, attempt frequency of 10¹³ per second. It leaves out getting away on the far side, and the atom's leaving by easier ways.", "at_100_C": {"r²SCAN+rVV10": -46.2, "HSE06+rVV10": -50.5, "rev-vdW-DF2": -34.7, "RPBE": -38.1, "spread_in_decades": 15.8}, "at_400_C": {"r²SCAN+rVV10": -19.8, "HSE06+rVV10": -22.2, "rev-vdW-DF2": -13.4, "RPBE": -15.3, "spread_in_decades": 8.8}}, "landing_from_above": {"height_A": 2.73, "nearest_neighbours_A": {"N": [2.73], "B": [3.09, 3.09, 3.1]}, "guest_hirshfeld_moment_muB": 5.57, "guest_bader_charge_e": 0.08, "largest_move_of_a_sheet_atom_A": 0.02, "cell_moment_muB": {"r²SCAN+rVV10": 6.0, "HSE06+rVV10": 6.0, "rev-vdW-DF2": 6.0, "RPBE": 6.0}, "highest_filled_and_lowest_empty_level_from_the_upper_vacuum_eV": {"r²SCAN+rVV10": [-3.88, -1.95], "HSE06+rVV10": [-4.38, -2.28]}}, "top_of_the_path": {"height_A": 0.73, "nearest_neighbours_A": {"N": [1.93, 2.11, 2.45], "B": [1.99, 2.06, 2.44]}, "guest_hirshfeld_moment_muB": 0.14, "guest_bader_charge_e": 1.13, "sheet_bonds_opened": ["B–N from 1.44 to 3.35 Å", "B–N from 1.44 to 2.92 Å"], "largest_move_of_a_sheet_atom_A": 2.28, "cell_moment_muB": {"r²SCAN+rVV10": 0.0, "HSE06+rVV10": 0.0, "rev-vdW-DF2": 0.0, "RPBE": 0.0}, "highest_filled_and_lowest_empty_level_from_the_upper_vacuum_eV": {"r²SCAN+rVV10": [-4.48, -3.18], "HSE06+rVV10": [-4.92, -2.92]}, "energy_of_bending_the_sheet_alone_eV": 12.26}, "path": {"about": "From above to below, in r²SCAN+rVV10. Energies count from the landing from above, and the images' include the smearing's entropy.", "steps": [{"minimum_eV": 0.0, "height_A": 2.73, "nearest_neighbours_A": {"N": [2.73], "B": [3.09, 3.09, 3.1]}}, {"hop": "climbed", "top_eV": 3.35, "images_height_A": [2.73, 2.79, 2.74, 2.65, 2.13, 1.65, 1.38], "images_eV": [0.0, 0.01, 0.08, 0.24, 1.36, 3.35, 2.94], "images_cell_moment_muB": [6.0, 6.0, 6.0, 6.0, 4.0, 2.0, 2.0]}, {"minimum_eV": 2.94, "height_A": 1.38, "nearest_neighbours_A": {"N": [1.95, 2.02], "B": [2.01, 2.12, 2.54]}}, {"hop": "climbed", "top_eV": 4.38, "images_height_A": [1.38, 1.31, 0.73, 0.32, 0.02, -0.06], "images_eV": [2.94, 2.99, 4.38, 3.88, 3.16, 2.75], "images_cell_moment_muB": [2.0, 2.0, 0.0, 0.0, 2.0, 2.0]}, {"minimum_eV": 2.75, "height_A": -0.06, "nearest_neighbours_A": {"N": [1.94, 1.95, 2.12], "B": [2.16, 2.22, 2.51, 2.66]}}, {"hop": "climbed", "top_eV": 4.27, "images_height_A": [-0.06, 0.3, -0.26, -1.23, -1.56, -2.31, -2.7, -2.78, -2.73], "images_eV": [2.75, 3.93, 4.08, 4.27, 3.97, 0.49, 0.02, 0.01, 0.0], "images_cell_moment_muB": [2.0, 0.0, 0.0, 0.0, 0.0, 6.0, 6.0, 6.0, 6.0]}, {"minimum_eV": 0.0, "height_A": -2.73, "nearest_neighbours_A": {"N": [2.73], "B": [3.09, 3.09, 3.1]}}]}, "structures": {"about": "Cartesian positions in Å, from r²SCAN+rVV10, of the guest and of 24 of the sheet's atoms about its way.", "cell": [[14.996, 0.0, 0.0], [-7.498, 12.987, 0.0], [0.0, 0.0, 14.0]], "empty": ["B 0.00 1.44 0.00", "N 1.25 0.72 0.00", "B -1.25 3.61 0.00", "N 0.00 2.89 0.00", "B 2.50 -2.89 0.00", "B 1.25 -0.72 0.00", "N 2.50 -1.44 0.00", "B 2.50 1.44 0.00", "N 3.75 0.72 0.00", "B 1.25 3.61 0.00", "N 2.50 2.89 0.00", "B 3.75 -0.72 0.00", "N -3.75 0.72 0.00", "B -2.50 -2.89 0.00", "N -1.25 -3.61 0.00", "B -3.75 -0.72 0.00", "N -2.50 -1.44 0.00", "B -2.50 1.44 0.00", "N -1.25 0.72 0.00", "N -2.50 2.89 0.00", "B 0.00 -2.89 0.00", "N 1.25 -3.61 0.00", "B -1.25 -0.72 0.00", "N 0.00 -1.44 0.00"], "landing_from_above": ["W 1.23 0.71 2.74", "B -0.01 1.45 0.01", "N 1.25 0.72 0.01", "B -1.25 3.61 0.00", "N 0.00 2.89 0.00", "B 2.50 -2.89 0.00", "B 1.25 -0.73 0.01", "N 2.50 -1.45 0.00", "B 2.51 1.45 0.01", "N 3.75 0.72 0.00", "B 1.25 3.61 0.00", "N 2.50 2.89 0.00", "B 3.75 -0.72 0.00", "N -3.75 0.72 0.00", "B -2.50 -2.89 0.00", "N -1.25 -3.61 0.00", "B -3.75 -0.72 0.00", "N -2.50 -1.44 -0.01", "B -2.50 1.44 0.00", "N -1.25 0.72 0.00", "N -2.50 2.89 0.00", "B 0.00 -2.89 0.00", "N 1.25 -3.61 0.00", "B -1.25 -0.72 0.00", "N 0.00 -1.45 0.00"], "top_of_the_path": ["W 0.03 0.52 1.21", "B -0.53 2.22 2.08", "N 1.32 0.63 -0.22", "B -1.30 3.68 0.37", "N -0.07 3.06 0.94", "B 2.54 -2.94 -0.50", "B 1.32 -0.80 -0.39", "N 2.56 -1.50 -0.53", "B 2.51 1.41 -0.06", "N 3.77 0.70 -0.23", "B 1.24 3.61 0.50", "N 2.46 2.84 0.25", "B 3.78 -0.75 -0.40", "N -3.74 0.73 0.51", "B -2.48 -2.91 -0.01", "N -1.23 -3.64 -0.16", "B -3.72 -0.71 0.32", "N -2.48 -1.48 0.17", "B -2.62 1.62 0.92", "N -1.69 1.45 2.01", "N -2.52 2.94 0.29", "B 0.03 -2.95 -0.27", "N 1.28 -3.66 -0.44", "B -1.20 -0.86 0.29", "N 0.05 -1.51 -0.18"]}, "run_times": ["relaxation with r²SCAN+rVV10 in our DFT code (2 atoms): 4 s on 8 vCPUs (AMD EPYC).", "starting structures, relaxed by the learned potential PET-MAD-S 1.6 (72 atoms): 69 s on 4 vCPUs (AMD EPYC).", "r²SCAN+rVV10 relaxations in our DFT code, with searches for lower electronic states, 14 runs (72 to 73 atoms): 25 to 500 s each on 16 vCPUs (AMD EPYC).", "a search for resting places and paths, by the learned potential PET-MAD-S 1.6 (73 atoms): 869 s on 8 vCPUs (AMD EPYC).", "r²SCAN+rVV10 climbing elastic band in our DFT code, with a search for lower electronic states at its top, 6 runs (73 atoms): 424 to 1,691 s each on 16 vCPUs (AMD EPYC).", "single points in our DFT code, with searches for lower electronic states, by r²SCAN+rVV10, rev-vdW-DF2, RPBE, 4 runs (1 to 73 atoms): 49 to 219 s each on 16 vCPUs (AMD EPYC).", "HSE06+rVV10 single point in our DFT code, started from r²SCAN+rVV10's, with searches for lower electronic states, 4 runs (1 to 73 atoms): 19 to 27 s each on one H200.", "single points in our DFT code, with searches for lower electronic states, by r²SCAN+rVV10 (72 atoms): 36 s on 16 vCPUs (AMD EPYC).", "r²SCAN+rVV10 relaxation of the solid metal in our DFT code (1 atoms): 9 s on 8 vCPUs (AMD EPYC)."]}